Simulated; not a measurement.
{"formula": "PdCu4Sb", "space_group": "F-43m", "property": "relaxed structure and formation energy", "method": {"name": "r²SCAN", "program": "dft", "known_error": "On alloys and other crystals with few anions or none in our tests, it missed measured formation enthalpies by 0.05 eV per atom and volumes by 1.5% on average. Its competing phases and elements may have used any of our builds. Put on one zero, their energies agreed within 0.13 meV per atom in nine of ten, but about one magnetic run in fifty ended in another state."}, "notes": ["A learned potential took the relaxation's first steps, and DFT finished it. No distortion of lower symmetry was looked for, except any that an order of spins or orbitals brings, so the crystal may be unstable against one.", "The values with spin–orbit coupling rest on a further run, with no atom moved. All the others leave it out.", "The hull is built from a list of measured and predicted phases of these elements, in the same method. Most of those were relaxed by a learned potential and then loosely by DFT, which in a few left the potential's cell as it was.", "In our tests the cohesive energies of 22 transition metals missed by 0.4 eV per atom on average, and a compound carries its elements' errors in proportion.", "The states at the Fermi level are averaged over about 0.1 eV.", "The formation energy is relative to fcc Pd (ferromagnetic in r²SCAN, unlike the real metal; the moments lower that metal by about 10 meV per Pd atom), fcc Cu and rhombohedral Sb.", "Our list of phases has no other structure of this formula, so none was compared."], "values": {"formation_energy_eV_per_atom": -0.011, "energy_above_hull_meV_per_atom": 132, "cohesive_energy_eV_per_atom": 3.71, "band_gap_eV": 0.0, "states_at_fermi_level_per_eV_per_atom": 0.37, "unenhanced_sommerfeld_coefficient_mJ_per_K2_per_mol_of_atoms": 0.87, "density_g_per_cm3": 9.68, "volume_Å3_per_atom": 13.8, "magnetic_order": "none", "formation_energy_with_spin_orbit_eV_per_atom": -0.007, "band_gap_with_spin_orbit_eV": 0.0, "states_at_fermi_level_with_spin_orbit_per_eV_per_atom": 0.37, "dimensions_of_bonding": 3, "is_polar": false, "nearest_neighbours_Å": {"Cu–Cu": 2.43, "Cu–Sb": 2.87, "Pd–Cu": 2.87}, "neighbours": {"Pd": "12 Cu at 2.87 Å and 4 Sb at 3.00 Å", "Cu": "6 Cu (3 at 2.43 and 3 at 2.46 Å), 3 Pd at 2.87 Å and 3 Sb at 2.87 Å [icosahedron]", "Sb": "12 Cu at 2.87 Å and 4 Pd at 3.00 Å"}, "lowest_mixture_of_other_formulas": [{"formula": "Cu", "share_of_atoms": 0.667}, {"formula": "PdSb", "space_group": "P6_3/mmc", "share_of_atoms": 0.333, "formation_energy_eV_per_atom": -0.429, "structure_is_from": "the Materials Project"}], "energy_above_that_mixture_meV_per_atom": 132}, "structure": {"cell": {"a": 6.918}, "sites": [["Pd", "4a", 0, 0, 0], ["Cu", "16e", 0.6256, 0.6256, 0.6256], ["Sb", "4c", 0.25, 0.25, 0.25]], "relaxed_in": "r²SCAN", "before_relaxation": {"source": "a calculated one from the Alexandria database", "space_group": "F-43m", "cell": {"a": 7.005}, "sites": [["Pd", "4a", 0, 0, 0], ["Cu", "16e", 0.6255, 0.6255, 0.6255], ["Sb", "4c", 0.25, 0.25, 0.25]]}}, "notes_on_the_results": {"notes": ["No lower state came from starting with parallel or opposed spins."]}, "run_times": {"relaxation_and_ground_state": ["The learned potential PET-MAD, first guess at the structure, which DFT may not use (6 atoms): 12 s on 4 vCPUs (AMD EPYC).", "r²SCAN single point, 10 runs: from 6 s (6 atoms, 7×7×7 k-mesh, light settings) to 37 s (12 atoms, 256 k-points, spin-polarised, light settings) on 4 vCPUs (Intel Xeon), summing to 2.5 min.", "r²SCAN relaxation (6 atoms, 432 k-points, 5 steps): 10 s on 4 vCPUs (Intel Xeon).", "r²SCAN single point with band energies (6 atoms, 8×8×8 k-mesh, bands at 108 k-points): 19 s on 4 vCPUs (Intel Xeon).", "r²SCAN single point with density of states (6 atoms, 6×6×6 k-mesh, 12×12×12 k-mesh for the density of states): 13 s on 4 vCPUs (Intel Xeon).", "r²SCAN+SOC single point with density of states (6 atoms, 6×6×6 k-mesh, 12×12×12 k-mesh for the density of states): 8 s on 16 vCPUs (AMD EPYC).", "Together these used 16 vCPU-minutes."]}}